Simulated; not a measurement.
{"formula": "CaSc3Pd4", "space_group": "P4/mmm", "property": "relaxed structure and formation energy", "method": {"name": "r²SCAN", "program": "dft", "known_error": "On alloys and other crystals with few anions or none in our tests, it missed measured formation enthalpies by 0.05 eV per atom and volumes by 1.5% on average. Its competing phases and elements may have used any of our builds. Put on one zero, their energies agreed within 0.13 meV per atom in nine of ten, but about one magnetic run in fifty ended in another state."}, "notes": ["A learned potential took the relaxation's first steps, and DFT finished it. No distortion of lower symmetry was looked for, except any that an order of spins or orbitals brings, so the crystal may be unstable against one.", "The hull is built from a list of measured and predicted phases of these elements, in the same method. Most of those were relaxed by a learned potential and then loosely by DFT, which in a few left the potential's cell as it was.", "In our tests the cohesive energies of 22 transition metals missed by 0.4 eV per atom on average, and a compound carries its elements' errors in proportion.", "The states at the Fermi level are averaged over about 0.1 eV.", "A label such as Sc1 counts that element's sites, in the structure's order.", "The formation energy is relative to fcc Ca, hcp Sc (ferromagnetic in r²SCAN, unlike the real metal; the moments lower that metal by about 40 meV per Sc atom) and fcc Pd (ferromagnetic in r²SCAN, unlike the real metal; the moments lower that metal by about 10 meV per Pd atom).", "Our list of phases has no other structure of this formula, so none was compared."], "values": {"formation_energy_eV_per_atom": -0.866, "energy_above_hull_meV_per_atom": 0, "cohesive_energy_eV_per_atom": 4.69, "band_gap_eV": 0.0, "states_at_fermi_level_per_eV_per_atom": 0.55, "unenhanced_sommerfeld_coefficient_mJ_per_K2_per_mol_of_atoms": 1.29, "density_g_per_cm3": 6.62, "volume_Å3_per_atom": 18.83, "magnetic_order": "none", "dimensions_of_bonding": 3, "is_polar": false, "nearest_neighbours_Å": {"Sc–Pd": 2.76, "Ca–Pd": 3.15}, "neighbours": {"Ca": "8 Pd at 3.15 Å, 4 Ca at 3.32 Å and 2 Sc at 3.54 Å", "Sc1": "8 Pd at 2.84 Å and 6 Sc (2 at 3.28 and 4 at 3.32 Å)", "Sc2": "8 Pd (4 at 2.76 and 4 at 2.90 Å), 5 Sc (1 at 3.28 and 4 at 3.32 Å) and 1 Ca at 3.54 Å", "Pd1": "4 Sc at 2.76 Å, 5 Pd (1 at 3.14 and 4 at 3.32 Å) and 4 Ca at 3.15 Å", "Pd2": "8 Sc (4 at 2.84 and 4 at 2.90 Å) and 6 Pd (1 at 3.14, 1 at 3.17 and 4 at 3.32 Å)"}, "lowest_mixture_of_other_formulas": [{"formula": "CaSc4Pd5", "space_group": "P4/mmm", "share_of_atoms": 0.625, "formation_energy_eV_per_atom": -0.874, "structure_is_from": "Alexandria"}, {"formula": "CaSc2Pd3", "space_group": "P4/mmm", "share_of_atoms": 0.375, "formation_energy_eV_per_atom": -0.846, "structure_is_from": "OQMD"}], "energy_above_that_mixture_meV_per_atom": -2}, "structure": {"cell": {"a": 3.325, "c": 13.632}, "sites": [["Ca", "1a", 0, 0, 0], ["Sc", "1b", 0, 0, 0.5], ["Sc", "2g", 0, 0, 0.2594], ["Pd", "2h", 0.5, 0.5, 0.1538], ["Pd", "2h", 0.5, 0.5, 0.3838]], "relaxed_in": "r²SCAN", "before_relaxation": {"source": "a guess, made by putting other elements into another crystal's structure, and relaxing or resizing it with learned potentials", "space_group": "P4/mmm", "cell": {"a": 3.332, "c": 13.617}, "sites": [["Ca", "1a", 0, 0, 0], ["Sc", "1b", 0, 0, 0.5], ["Sc", "2g", 0, 0, 0.259], ["Pd", "2h", 0.5, 0.5, 0.1527], ["Pd", "2h", 0.5, 0.5, 0.3836]]}}, "notes_on_the_results": {"notes": ["The relaxed crystal is itself among the listed phases, one built by analogy with a form of LiSc₃Pd₄.", "No lower state came from starting with parallel or opposed spins."]}, "run_times": {"relaxation_and_ground_state": ["The learned potential PET-MAD, first guess at the structure, which DFT may not use (8 atoms): 9 s on 4 vCPUs (AMD EPYC).", "r²SCAN single point, 10 runs: from 8 s (8 atoms, 256 k-points, light settings) to 31 s (16 atoms, 128 k-points, spin-polarised, light settings) on 4 vCPUs (AMD EPYC), summing to 2.9 min.", "r²SCAN single point (16 atoms, 128 k-points, spin-polarised, light settings): 14 s on 16 vCPUs (AMD EPYC).", "r²SCAN relaxation (8 atoms, 256 k-points, 5 steps): 17 s on 4 vCPUs (AMD EPYC).", "r²SCAN relaxation (8 atoms, 576 k-points, 4 steps): 10 s on 16 vCPUs (AMD EPYC).", "r²SCAN single point with band energies (8 atoms, 288 k-points, bands at 162 k-points): 25 s on 4 vCPUs (AMD EPYC).", "Together these used 21 vCPU-minutes."]}}